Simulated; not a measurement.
{"formula": "Nb2Te3Se", "space_group": "P-6m2", "property": "magnetic moments under pressure", "method": {"name": "r²SCAN+rVV10, from cells of slightly less and more volume with the shape and atoms relaxed, at 0 K", "program": "dft", "known_error": "In our tests of r²SCAN on three strongly magnetic metals, the net moment's fall with pressure was within 12% of the measured one in two of them, but three times too small in YFe₂, and in 29 crystals whose d ln m/d ln V was 1 or more, another meta-GGA found no magnetic order in half, and typically differed by a factor of two in the rest."}, "notes": ["Its molecules, chains or layers are only weakly bound to one another, so the modulus, and any slope per GPa, is rough.", "The values leave out spin–orbit coupling.", "The remaining notes are on the crystal's structure and ground state.", "r²SCAN+rVV10 can give a metal moments that are too large, or that the real one lacks, and can choose the wrong order."], "caution": "The crystal's structure or ground state is in some doubt; see the notes after the results.", "values": {"log_moment_slope_with_log_volume": 1.85, "hydrostatic_bulk_modulus_GPa": 29.6}, "structure": {"cell": {"a": 3.637, "c": 27.643}, "sites": [["Nb", "1a", 0, 0, 0], ["Nb", "1b", 0, 0, 0.5], ["Nb", "2h", "1/3", "2/3", 0.2434], ["Te", "2g", 0, 0, 0.1765], ["Te", "2g", 0, 0, 0.3103], ["Te", "2h", "1/3", "2/3", 0.4331], ["Se", "2h", "1/3", "2/3", 0.0585]], "relaxed_in": "r²SCAN+rVV10", "starting_structure": "a calculated one from the Alexandria database"}, "ground_state": {"method": "r²SCAN+rVV10", "program": "dft", "energy_above_hull_meV_per_atom": 27, "magnetic_order": "ferromagnetic", "kind_of_order_is_decided_in_this_method": false}, "notes_on_the_results": {"notes": ["With 2% less and more volume (steps of 0.02 in ln V), and the shape and atoms relaxed, in the same magnetic order, the pressure changes by +0.62 and −0.56 GPa, which is a bulk modulus of 29.6 GPa. Each 1% of volume changes a by 0.16% and c by 0.68%.", "The integral of the spin density's size, which is 0.33 μB per atom, changes by −4.15% when squeezed and by +3.25% when stretched, so d ln m/d ln V is 1.85. The net moment changes by −0.061 and +0.046 μB per formula unit.", "The remaining notes are on the crystal's structure and ground state.", "The magnetic order is undecided, since the lowest states are too close to rank with confidence."]}, "run_times": {"this_property": ["r²SCAN+rVV10 relaxation in a fixed cell, 5 runs (12 atoms, 392 k-points, spin-polarised): from 52 s (3 steps) to 3.2 min (4 steps) on 16 vCPUs (Intel Xeon), summing to 7.8 min."]}}